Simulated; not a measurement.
{"formula": "C12H12Br2CdN2O2", "space_group": "P-1", "property": "relaxed structure and formation energy", "method": {"name": "r²SCAN+rVV10", "program": "dft", "known_error": "On molecular and organic crystals with hydrogen in our tests, none with a Hubbard U, it put 14 formation energies 0.1 eV per atom below their measured enthalpies, and made volumes 5% too small, on average. Its competing phases and elements may have used one too. Put on one zero, their energies agreed within 0.13 meV per atom in nine of ten, but about one magnetic run in fifty ended in another state."}, "notes": ["The hull is built from a list of measured and predicted phases of these elements, in the same method. Most of those were relaxed by a learned potential and then loosely by DFT, which in a few left the potential's cell as it was.", "The formation energy leaves out zero-point energy, which matters with so much hydrogen.", "An organic compound can lie far above the hull and still keep, since its bonds change only over high barriers.", "The groups are judged by their atoms' distances, and leave out bonds to metals.", "A label such as H1 counts that element's sites, in the structure's order.", "The formation energy is relative to N₂ molecules, H₂ molecules, hcp Cd, graphite, O₂ molecules and solid Br₂.", "Our list of phases has no other structure of this formula, so none was compared.", "The gap in r²SCAN+rVV10 is typically 20 to 30% too narrow, by our tests."], "structure": {"cell": {"a": 4.011, "b": 7.966, "c": 9.972, "alpha": 83.56, "beta": 83.28, "gamma": 84.32}, "sites": [["N", "2i", 0.0224, 0.2136, 0.7972], ["H", "2i", 0.0359, 0.6003, 0.0653], ["H", "2i", 0.0717, 0.909, 0.6873], ["H", "2i", 0.1689, 0.4154, 0.332], ["H", "2i", 0.1951, 0.5907, 0.7535], ["H", "2i", 0.3896, 0.6125, 0.1505], ["H", "2i", 0.3374, 0.7063, 0.5263], ["Cd", "1a", 0, 0, 0], ["C", "2i", 0.0242, 0.508, 0.7216], ["C", "2i", 0.1151, 0.6182, 0.1634], ["C", "2i", 0.1921, 0.2382, 0.6802], ["C", "2i", 0.264, 0.9472, 0.6072], ["C", "2i", 0.3555, 0.1132, 0.5914], ["C", "2i", 0.409, 0.8349, 0.5164], ["O", "2i", 0.2161, 0.4004, 0.6263], ["Br", "2i", 0.4208, 0.188, 0.1024]], "relaxed_in": "r²SCAN+rVV10", "before_relaxation": {"source": "a measured one from the Crystallography Open Database", "space_group": "P-1", "cell": {"a": 4.059, "b": 8.111, "c": 10.113, "alpha": 84.5, "beta": 81.96, "gamma": 84.9}, "sites": [["N", "2i", 0.0365, 0.2121, 0.8006], ["H", "2i", 0.0149, 0.5993, 0.0773], ["H", "2i", 0.1083, 0.9147, 0.6781], ["H", "2i", 0.1583, 0.4373, 0.3115], ["H", "2i", 0.17, 0.5751, 0.7532], ["H", "2i", 0.3389, 0.6149, 0.1436], ["H", "2i", 0.3521, 0.7286, 0.5267], ["Cd", "1a", 0, 0, 0], ["C", "2i", 0.0269, 0.4991, 0.7252], ["C", "2i", 0.097, 0.6221, 0.1588], ["C", "2i", 0.1938, 0.2354, 0.6822], ["C", "2i", 0.2653, 0.9489, 0.607], ["C", "2i", 0.3553, 0.1118, 0.5913], ["C", "2i", 0.4109, 0.8377, 0.5161], ["O", "2i", 0.2113, 0.3941, 0.6282], ["Br", "2i", 0.4184, 0.1798, 0.1035]]}}, "values": {"formation_energy_eV_per_atom": -0.233, "energy_above_hull_meV_per_atom": 217, "cohesive_energy_eV_per_atom": 4.75, "band_gap_eV": 2.74, "gap_is_direct": false, "least_direct_gap_eV": 2.9, "density_g_per_cm3": 2.59, "volume_Å3_per_atom": 10.1, "magnetic_order": "none", "covalent_groups_of_non_metals_per_formula_unit": {"C12H12N2O2": 1}, "dimensions_of_bonding": 2, "is_polar": false, "nearest_neighbours_Å": {"H–C": 1.08, "N–C": 1.29, "C–O": 1.35, "C–C": 1.38, "N–Cd": 2.49, "Cd–Br": 2.72}, "neighbours": {"N": "2 C at 1.29 and 1.47 Å (107° apart) and 1 Cd at 2.49 Å", "H1, H2, H3, H4, H5 and H6": "1 C at 1.08 to 1.09 Å", "Cd": "2 N at 2.49 Å and 4 Br (2 at 2.72 and 2 at 2.79 Å) [CdN₂Br₄ octahedron, angles 87 to 93°]", "C1": "2 H at 1.09 Å (110° apart), 1 O at 1.45 Å and 1 C at 1.53 Å (O–C–C 104°)", "C2": "2 H at 1.09 Å (107° apart), 1 N at 1.47 Å and 1 C at 1.53 Å (N–C–C 105°)", "C3": "1 N at 1.29 Å, 1 O at 1.35 Å and 1 C at 1.46 Å", "C4 and C6": "1 H at 1.08 Å and 2 C at 1.38 to 1.40 Å (C–C–C 120 to 121°)", "C5": "3 C (1 at 1.39, 1 at 1.40 and 1 at 1.46 Å)", "O": "2 C at 1.35 and 1.45 Å (107° apart)", "Br": "2 Cd at 2.72 and 2.79 Å (93° apart)"}, "lowest_mixture_of_other_formulas": [{"formula": "C", "share_of_atoms": 0.371}, {"formula": "Cd(NH3)2Br2", "space_group": "C2/m", "share_of_atoms": 0.355, "formation_energy_eV_per_atom": -0.63, "structure_is_by_analogy": true}, {"formula": "H2O", "space_group": "R-3", "share_of_atoms": 0.194, "formation_energy_eV_per_atom": -1.067, "structure_is_from": "the Materials Project"}, {"formula": "CH4", "space_group": "I-43m", "share_of_atoms": 0.081, "formation_energy_eV_per_atom": -0.258, "structure_is_from": "the Materials Project"}], "energy_above_that_mixture_meV_per_atom": 217}, "measured": ["Measured at an unlisted temperature: a = 4.059 Å, b = 8.111 Å, c = 10.113 Å, α = 84.50°, β = 81.96° and γ = 84.90° (Suen et al., Acta Crystallographica E, 2011; COD 2231154). The relaxed volume is 4.3% smaller. In the measured cell, the relaxed fractional coordinates put every atom but H within 0.10 Å of its measured place, and every H within 0.27 Å. A measured place of H is often rough, above all where it was found with X-rays, which hardly see H and put it too near the atom that it is bonded to.", "Measured: volume 10.56 Å³/atom (296 K, diffraction)."], "notes_on_the_results": {"notes": ["DFT reaches this structure both by itself and after a learned potential has taken the relaxation's first steps. No distortion of lower symmetry was looked for, except any that an order of spins or orbitals brings, so the crystal may be unstable against one.", "Through its 2 N and 4 Br, Cd shares edges with 2 Cd. That count leaves out C and O.", "The strongest bonds, judged by their lengths, form layers, and the shortest contact between those is H–H at 2.23 Å. Between atoms other than H it is O–O at 3.38 Å.", "No moments survive from a start with parallel spins.", "The band gap is indirect, from a point near k = (0.47, −0.16, 0.25) to the zone-boundary point k = (0, 0, 0.5). The least direct gap lies at the zone-boundary point k = (0, 0, 0.5). Here k is in the reciprocal axes of the conventional cell."]}, "run_times": {"relaxation_and_ground_state": ["The learned potential PET-MAD, first guess at the structure, which DFT may not use (31 atoms): 19 s on 4 vCPUs (Intel Xeon).", "r²SCAN+rVV10 single point, 2 runs (31 atoms, 36 k-points, spin-polarised): 10 to 11 s each on 16 vCPUs (AMD EPYC).", "r²SCAN+rVV10 relaxation, 4 runs (31 atoms): from 10 s (20 k-points, 6 steps) to 32 s (36 k-points, 14 steps) on 16 vCPUs (AMD EPYC), summing to 76 s.", "r²SCAN+rVV10 single point with band energies, 3 runs (31 atoms, 36 k-points): from 7 s (bands at 15 k-points) to 18 s (bands at 114 k-points) on 16 vCPUs (AMD EPYC), summing to 33 s.", "Together these used 36 vCPU-minutes."]}}